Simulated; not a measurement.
{"formula": "Rb3NbTe3Se", "space_group": "R3m", "property": "spin–orbit splittings at the band edges", "method": {"name": "r²SCAN with spin–orbit coupling", "program": "dft", "known_error": "In our tests on 11 semiconductors with no atom heavier than tellurium, r²SCAN's split-off energies were typically 5% under the measured ones (in Carrier and Wei, arXiv:cond-mat/0403409), while its gaps are usually too narrow, and its spin splittings have had only one test against measurement (Sakano et al., arXiv:1205.3005)."}, "notes": ["The bands, and so the gap, were made self-consistent with spin–orbit coupling, with no atom moved.", "Coordinates of k are in the reciprocal axes of the conventional cell.", "The remaining notes are on the crystal's structure and ground state.", "The gap in r²SCAN+rVV10 is typically 20 to 30% too narrow, by our tests.", "With spin–orbit coupling a gap in r²SCAN+rVV10 is usually too narrow, so it needn't be nearer the real one than the gap without."], "structure": {"cell": {"a": 12.4, "c": 7.259}, "sites": [["Rb", "9b", 0.1542, 0.8458, 0], ["Nb", "3a", 0, 0, 0.6261], ["Te", "9b", 0.117, 0.883, 0.5126], ["Se", "3a", 0, 0, 0.9527]], "relaxed_in": "r²SCAN+rVV10", "starting_structure": "a calculated one from the Open Quantum Materials Database"}, "values": {"r²SCAN_gap_without_the_coupling_eV": 1.44, "r²SCAN_gap_with_the_coupling_eV": 1.34, "valence_top_at": "zone-boundary point k = (0, 1, 0.5)", "conduction_bottom_at": "zone-boundary point k = (0, 1, 0.5)", "valence_split_off_energy_eV": 0.32, "valence_spin_splitting_meV": 0, "valence_spin_splitting_coefficient_α_eV_Å": "under 0.05", "conduction_spin_splitting_meV": 0, "conduction_spin_splitting_coefficient_α_eV_Å": "under 0.05"}, "ground_state": {"method": "r²SCAN+rVV10", "program": "dft", "energy_above_hull_meV_per_atom": 34, "magnetic_order": "none"}, "notes_on_the_results": {"notes": ["Without the coupling, the valence edge at the zone-boundary point k = (0, 1, 0.5) has three levels within 277 meV. With it, the second pair of levels there lies 276 meV lower than the first, and the third 522 meV lower. That fits one threefold level which the crystal field has split, with a split-off energy of 324 meV, though the levels' orbitals weren't examined.", "Without the coupling, the conduction edge isn't a threefold level that lies clear of the other bands, so it gets no split-off energy.", "Spins at the valence edge: the band's two branches lie within 1 meV of each other. Near the zone-boundary point k = (0, 1, 0.5) they have no splitting that is linear in k, or one with a coefficient under 0.05 eV Å.", "Spins at the conduction edge: the band's two branches lie within 1 meV of each other. Near the zone-boundary point k = (0, 1, 0.5) they have no splitting that is linear in k, or one with a coefficient under 0.05 eV Å. The fit gives about 0.032, which is too small to be resolved here."]}, "run_times": {"this_property": ["r²SCAN single point, 2 runs (8 atoms): 6 s (28 k-points) and 9 s (5×5×5 k-mesh) on 4 vCPUs (AMD EPYC).", "r²SCAN single point with band energies, 2 runs (8 atoms, 28 k-points): 7 s (bands at 3 k-points) and 12 s (bands at 33 k-points) on 4 vCPUs (AMD EPYC).", "r²SCAN+SOC single point with band energies (8 atoms, 28 k-points, with a search for the band edges over many further k-points): 20 s on 16 vCPUs (AMD EPYC).", "Together these used 7.6 vCPU-minutes."]}}